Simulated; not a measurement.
{"what": "The passage of one F atom through graphene with a six-atom hole (one ring) whose 6 rim atoms are replaced by N.", "series": ["Non-metal atoms through graphene with a six-atom hole (one ring) whose 6 rim atoms are replaced by N (the atom changes)", "F atoms through openings in graphene (the opening changes)"], "method": "Plane-wave PAW DFT in VASP 6.6.1, with Gaussian smearing of 0.05 eV, and a correction of the energy for the cell's dipole. Structures, and every value that names no other method, are from r²SCAN+rVV10 on a shifted 2×2 k-mesh, at its own lattice constant. Structures, paths and vibrations are on quicker settings (450 eV, coarser grids and softer datasets), and the values under energies are single points at 500 eV. At each minimum and top the next lower total moment was tried too. So was the next higher, if the free guest and the empty sheet have that much, if moments were opposed, or if the gap for turning a spin was under 1.2 eV. Where a low-lying state had two or more unpaired electrons on separate atoms, one start with those opposed was tried as well. The values of HSE06+D3(BJ), rev-vdW-DF2, RPBE+D3(0) are single points at those structures, from r²SCAN+rVV10's lowest spin state and any of another total within 0.4 eV, and not their own minima or saddles. D3 is added by the library dftd3, with no three-body term. Each value under energies includes the change that r²SCAN+rVV10 gave on a shifted 4×4 k-mesh. The periodic cell is neutral, with one guest, and the sheet free-standing, with no substrate or field. Spin is collinear, with no spin–orbit coupling. Energies are static, with no zero-point or thermal terms, except where they say so.", "search": "The learned potential PET-MAD-S 1.6 proposed the structures: it dropped the atom on up to ten spots of each face (or of one, where they're alike) and put it at 16 random places in the sheet, all within 3.4 Å of the defect's middle, and relaxed 1 way through, of which 1 had its minima relaxed in DFT. The minima and tops given here were then relaxed in r²SCAN+rVV10, with every atom free and the cell fixed, by our own optimiser. A hop's images were roughly relaxed across it, each with a spring to its proposed place, and its saddle was then converged with no spring. A saddle's order was tested only in the guest's own vibrations. The atom was also dropped into the widest channel in r²SCAN+rVV10 itself, and straight over the potential's best landing if that lay within the sheet and no other drop had reached it. The potential disfavours an unbonded atom, so DFT also tried it in the widest straight channel, which promised no lower way. The path is the lowest over all those hops, which may be joined through copies by symmetry. Hops that looked far lower than the highest weren't climbed. No path was tried on which the atom stays behind in place of one of the sheet's, or carries one away, so a lower route may exist.", "lab_check": "This kind missed its only measured barrier: r²SCAN+rVV10 gives 4.2 eV for H through flat graphene, four times the 1.0 eV that one lab infers for it (Sun et al., arXiv:1912.09220), perhaps of another process. H's binding to graphene is within 3% of a value inferred from its lifetime on graphite, and Si's bond in graphene's vacancy within 4% of its imaged length. Six of seven observed sites or moments are right. The exception is H on h-BN, which is seen on B in a thin film, and here rests unbonded. Nothing is checked for the chalcogenides, or for a barrier at a defect.", "known_errors": "The search can miss a lower path or minimum. Two random cases that were searched again, harder and from another seed, gave the same within 1 meV, which is too few to say how often. The cell's size is still untested for atoms. The other functionals are at the main one's lattice constant, so part of their spread is strain. In graphene and h-BN, RPBE gains about 0.8 eV for each Å by which the sheet's bonds lengthen in all, which can be most of a low barrier, and rev-vdW-DF2 a third of that. ", "definitions": "A minimum counts if the guest has pulled none of the sheet's atoms from its place and lies within 4.2 Å of the defect's axis, or else only where no other was found. A landing is the lowest such one that an atom dropped from that side relaxed into, which can lie within the sheet, or any lower one on the paths at over 0.5 Å from the middle on that side, if the way from there has the same top. A barrier is the path's top over that landing, so it leaves out the energy to get away again afterwards. The binding energy is the free atom's and the empty sheet's, less that of the deepest minimum that counts, which needn't lie on the path. A height is over the sheet's middle plane, as that lies about the atom. ", "empty_sheet": {"cell": "C60N6", "lattice_constant_A": 2.456, "faces_are_alike": true, "widest_straight_channel_radius_to_the_nuclei_A": 2.84, "buckling_A": 0.0, "cell_moment_muB": 0, "about": "It was relaxed from the lowest form that an earlier search, in our DFT code, had found from starts near the plain cut. One whose atoms have hopped to other sites could be lower.", "largest_move_as_the_opening_relaxed_A": 0.07}, "free_atom_moment_muB": {"r²SCAN+rVV10": 1.0, "HSE06+D3(BJ)": 1.0, "rev-vdW-DF2": 1.0, "RPBE+D3(0)": 1.0}, "energies": {"barrier_from_above_eV": {"r²SCAN+rVV10": 0.84, "HSE06+D3(BJ)": 0.94, "rev-vdW-DF2": 0.75, "RPBE+D3(0)": 0.59}, "binding_energy_eV": {"r²SCAN+rVV10": 1.57, "HSE06+D3(BJ)": 1.34, "rev-vdW-DF2": 1.85, "RPBE+D3(0)": 1.49}, "top_over_the_free_atom_eV": {"r²SCAN+rVV10": -0.73, "HSE06+D3(BJ)": -0.4, "rev-vdW-DF2": -1.1, "RPBE+D3(0)": -0.9}, "deepest_minimum_over_half_a_molecule_of_F₂_eV": {"r²SCAN+rVV10": -0.73, "HSE06+D3(BJ)": -0.58, "rev-vdW-DF2": -0.67, "RPBE+D3(0)": -0.52}, "top_over_half_a_molecule_of_F₂_eV": {"r²SCAN+rVV10": 0.11, "HSE06+D3(BJ)": 0.36, "rev-vdW-DF2": 0.07, "RPBE+D3(0)": 0.07}, "deepest_minimum_over_an_adatom_on_the_perfect_sheet_eV": {"r²SCAN+rVV10": -0.06, "HSE06+D3(BJ)": -0.1, "rev-vdW-DF2": 0.04, "RPBE+D3(0)": 0.04}, "top_over_an_adatom_on_the_perfect_sheet_eV": {"r²SCAN+rVV10": 0.79, "HSE06+D3(BJ)": 0.84, "rev-vdW-DF2": 0.79, "RPBE+D3(0)": 0.63}}, "agreement": {"barrier_from_above": "The 4 functionals span 0.35 eV (42% of r²SCAN+rVV10's value), and agree on the sign.", "binding_energy": "The 4 functionals span 0.51 eV (32% of r²SCAN+rVV10's value), and agree on the sign.", "top_over_the_free_atom": "The 4 functionals span 0.70 eV (96% of r²SCAN+rVV10's value), and agree on the sign."}, "the_guest's_vibrations_per_cm": {"about": "Harmonic, and negative where imaginary. The sheet is held still, so the top's lowest, which is taken as the one along the path, can be real. Those under about 100, or 200 for H, are within the noise.", "at_the_landing_from_above": [248, 255, 526], "at_the_top": [-78, 56, 177]}, "what_zero_point_energy_would_add_to_the_barrier_eV": -0.05, "rates": {"about": "Passages a second of an atom at the upper landing, by harmonic transition-state theory with no tunnelling: the prefactor times exp(−barrier/kT). The prefactor has only the guest's own vibrations and zero-point energy, with the sheet held still and soft or imaginary modes taken as at least 50 cm⁻¹, so it's rough, by a factor of ten or more. It leaves out getting away on the far side, and the atom's leaving, pairing or etching the sheet by easier ways.", "at_25_C": {"log10_of_the_prefactor_per_s": 14.2, "log10_of_the_rate_per_s": {"r²SCAN+rVV10": 0.0, "HSE06+D3(BJ)": -1.7, "rev-vdW-DF2": 1.5, "RPBE+D3(0)": 4.2}, "spread_in_decades": 5.9}, "at_400_C": {"log10_of_the_prefactor_per_s": 14.0, "log10_of_the_rate_per_s": {"r²SCAN+rVV10": 7.7, "HSE06+D3(BJ)": 7.0, "rev-vdW-DF2": 8.4, "RPBE+D3(0)": 9.6}, "spread_in_decades": 2.6}}, "landing_from_above": {"height_A": 1.7, "nearest_neighbours_A": {"C": [1.48]}, "moment_in_the_guest's_paw_sphere_muB": 0.06, "guest_bader_charge_e": -0.58, "largest_move_of_a_sheet_atom_A": 0.45, "cell_moment_muB": {"r²SCAN+rVV10": 1.0, "HSE06+D3(BJ)": 1.0, "rev-vdW-DF2": 0.0, "RPBE+D3(0)": 0.85}}, "top_of_the_path": {"height_A": -2.18, "nearest_neighbours_A": {"N": [2.21], "C": [2.37]}, "moment_in_the_guest's_paw_sphere_muB": 0.5, "guest_bader_charge_e": -0.4, "largest_move_of_a_sheet_atom_A": 0.02, "cell_moment_muB": {"r²SCAN+rVV10": 1.0, "HSE06+D3(BJ)": 1.0, "rev-vdW-DF2": 0.98, "RPBE+D3(0)": 0.99}, "energy_of_deforming_the_sheet_alone_eV": 0.01}, "held_in_the_widest_channel": {"about": "In r²SCAN+rVV10 on the quicker settings, with the atom held at the height at which that is narrowest, and all else roughly relaxed on a spring. It needn't be a minimum or a saddle.", "over_the_free_atom_eV": -0.29}, "path": {"about": "From above to below, in r²SCAN+rVV10 on the quicker settings and the coarser mesh. Energies count from the landing from above, and the images' include the smearing's entropy. Images are only roughly relaxed, on springs, and can lie a few per cent over a saddle. Of two humps in a hop that mirror each other only one was climbed.", "steps": [{"minimum_eV": 0.0, "height_A": 1.7, "nearest_neighbours_A": {"C": [1.48]}}, {"hop": "climbed", "top_eV": 0.82, "images_height_A": [1.7, 1.7, 2.17, 2.01, 1.73, 1.23, 0.79, 0.27, -0.03, -0.73, -1.2], "images_eV": [0.0, 0.19, 0.82, 0.79, 0.72, 0.73, 0.76, 0.8, 0.8, 0.76, 0.73], "images_cell_moment_muB": [1.0, 1.0, 1.0, 1.0, 1.0, 1.0, 1.0, 0.0, 0.0, 1.0, 1.0], "its_dips_relaxed": [{"minimum_eV": 0.69, "height_A": 1.65, "nearest_neighbours_A": {"N": [1.87]}}]}, {"minimum_eV": 0.73, "height_A": -1.2, "nearest_neighbours_A": {"N": [1.49]}}, {"hop": "climbed", "top_eV": 0.82, "images_height_A": [-1.2, -0.78, -0.15, -0.55, -1.0, -1.42, -1.85, -2.08, -2.18, -1.71, -1.7], "images_eV": [0.73, 0.76, 0.8, 0.78, 0.73, 0.73, 0.74, 0.8, 0.82, 0.18, 0.0], "images_cell_moment_muB": [1.0, 1.0, 0.0, 1.0, 1.0, 1.0, 1.0, 1.0, 1.0, 1.0, 1.0], "its_dips_relaxed": [{"minimum_eV": 0.69, "height_A": -1.65, "nearest_neighbours_A": {"N": [1.87]}}]}, {"minimum_eV": 0.0, "height_A": -1.7, "nearest_neighbours_A": {"C": [1.48]}}], "crosses_this_far_from_the_axis_A": 1.6}, "structures": {"about": "Cartesian positions in Å, from r²SCAN+rVV10, of the guest and then of 24 of the sheet's atoms about its way.", "cell": [[14.737, 0.0, 0.0], [-7.368, 12.762, 0.0], [0.0, 0.0, 14.0]], "empty": ["C -1.17 3.50 0.00", "N 0.00 2.84 0.00", "C 2.45 -2.76 0.00", "N 2.46 -1.42 0.00", "N 2.46 1.42 0.00", "C 1.17 3.50 0.00", "C -6.13 0.71 0.00", "C -4.90 -2.83 0.00", "C -3.67 -3.53 0.00", "C -6.13 -0.71 0.00", "C -4.89 -1.41 0.00", "C -4.89 1.41 0.00", "C -3.62 0.74 0.00", "C -4.90 2.83 0.00", "C -1.22 -4.94 0.00", "C -2.45 -2.76 0.00", "C -1.17 -3.50 0.00", "C -3.62 -0.74 0.00", "N -2.46 -1.42 0.00", "N -2.46 1.42 0.00", "C -3.67 3.53 0.00", "C -2.45 2.76 0.00", "N 0.00 -2.84 0.00", "C 1.17 -3.50 0.00"], "landing_from_above": ["F -3.63 -0.70 1.92", "C -1.17 3.51 -0.01", "N 0.00 2.84 -0.02", "C 2.45 -2.76 -0.05", "N 2.46 -1.42 -0.05", "N 2.46 1.42 -0.03", "C 1.16 3.50 -0.02", "C -6.13 0.71 0.05", "C -4.91 -2.83 0.06", "C -3.67 -3.53 0.07", "C -6.13 -0.72 0.06", "C -4.92 -1.43 0.13", "C -4.89 1.42 0.05", "C -3.62 0.77 0.12", "C -4.90 2.83 0.00", "C -1.22 -4.94 -0.02", "C -2.44 -2.74 0.06", "C -1.15 -3.51 -0.02", "C -3.62 -0.74 0.45", "N -2.41 -1.44 0.14", "N -2.47 1.42 0.09", "C -3.66 3.53 -0.01", "C -2.45 2.77 0.01", "N 0.00 -2.85 -0.03", "C 1.17 -3.51 -0.05"], "top_of_the_path": ["F -2.79 -1.17 -2.18", "C -1.16 3.50 0.01", "N 0.00 2.84 0.02", "C 2.45 -2.76 0.00", "N 2.46 -1.42 0.01", "N 2.46 1.42 0.02", "C 1.17 3.50 0.01", "C -6.13 0.71 0.00", "C -4.90 -2.83 0.01", "C -3.66 -3.53 0.00", "C -6.13 -0.71 0.01", "C -4.89 -1.41 0.01", "C -4.89 1.41 -0.01", "C -3.62 0.74 0.00", "C -4.90 2.83 -0.01", "C -1.22 -4.94 -0.01", "C -2.45 -2.77 -0.01", "C -1.17 -3.50 -0.01", "C -3.63 -0.74 -0.01", "N -2.46 -1.42 -0.01", "N -2.46 1.42 0.01", "C -3.67 3.53 -0.01", "C -2.45 2.76 0.00", "N 0.00 -2.84 0.00", "C 1.16 -3.50 -0.01"]}, "run_times": ["r²SCAN+rVV10 relaxations of the perfect sheet's unit in VASP, at eight lattice constants (2 atoms): 292 s on 8 vCPUs (AMD EPYC).", "r²SCAN+rVV10 relaxation in VASP, with any trials of other spin states, 10 runs (66 to 67 atoms): 354 to 12,568 s each on 16 vCPUs (AMD EPYC, Intel Xeon).", "a search for resting places and paths, by the learned potential PET-MAD-S 1.6 (67 atoms): 663 s on 8 vCPUs (AMD EPYC).", "r²SCAN+rVV10 relaxation of one image across its path, in VASP, 19 runs (67 atoms): 612 to 3,305 s each on 16 vCPUs (AMD EPYC, Intel Xeon).", "r²SCAN+rVV10 search for a saddle in VASP, with the guest's vibrations and any trials of other spin states there, 4 runs (67 atoms): 3,105 to 28,769 s each on 16 vCPUs (AMD EPYC, Intel Xeon).", "single points in VASP, with any trials of other spin states, by r²SCAN+rVV10, rev-vdW-DF2, RPBE+D3(0), 3 runs (66 to 67 atoms): 1,938 to 17,539 s each on 16 vCPUs (AMD EPYC, Intel Xeon).", "single points in VASP, with any trials of other spin states, by r²SCAN+rVV10, HSE06+D3(BJ), 3 runs (66 to 67 atoms): 1,543 to 3,972 s each on 32 vCPUs (AMD EPYC).", "single points in VASP, with any trials of other spin states, by r²SCAN+rVV10 (66 atoms): 445 s on 16 vCPUs (Intel Xeon).", "the guest's vibrations by finite differences, in r²SCAN+rVV10, in VASP (67 atoms): 959 s on 16 vCPUs (AMD EPYC).", "single points in VASP, with any trials of other spin states, by r²SCAN+rVV10, rev-vdW-DF2, RPBE+D3(0), 2 runs (1 to 2 atoms): 195 to 366 s each on 8 vCPUs (AMD EPYC).", "single points in VASP, with any trials of other spin states, by r²SCAN+rVV10, HSE06+D3(BJ), 2 runs (1 to 2 atoms): 161 to 342 s each on 8 vCPUs (AMD EPYC).", "single points in VASP, with any trials of other spin states, by r²SCAN+rVV10 (1 atoms): 207 s on 8 vCPUs (AMD EPYC).", "r²SCAN+rVV10 relaxation in VASP, with any trials of other spin states (2 atoms): 161 s on 8 vCPUs (Intel Xeon)."]}